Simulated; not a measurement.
{"formula": "RbSrRu2O8", "space_group": "C2/m", "property": "band gap", "method": {"name": "HSE06, without phonons or spin–orbit coupling", "program": "dft", "known_error": "In our tests HSE06 and r²SCAN disagreed on which magnets are half-metals, as on Co₂MnSi and Co₂FeSi, and we have no test of one spin's gap against measurement."}, "notes": ["HSE06 exaggerates a metal's splitting of the spins, and can make a half-metal of one that really has no such gap, or no moments.", "The calculation keeps the crystal's symmetry, so it could miss a gap that needs orbitals or charges to order, or atoms to pair.", "Spin–orbit coupling, which is left out, can open a gap in a partly filled 4d or 5d shell.", "An atomic sphere holds only a third to three quarters of a 4d or 5d ion's spin.", "The remaining notes are on the crystal's structure and ground state.", "Without a U, r²SCAN can turn an insulating oxide or halide with moments into a metal.", "r²SCAN can give a metal moments that are too large, or that the real one lacks, and can choose the wrong order."], "caution": "The crystal's structure or ground state is in some doubt; see the notes after the results.", "values": {"band_gap_eV": 0.0, "gap_of_one_spin_eV": 3.99, "sizes_of_the_largest_moments_within_atomic_spheres_μB": {"Ru": 0.61, "O": 0.16}}, "structure": {"cell": {"a": 8.408, "b": 6.072, "c": 8.827, "beta": 94.67}, "sites": [["Rb", "2a", 0, 0, 0], ["Sr", "2c", 0, 0, 0.5], ["Ru", "4i", 0.417, 0, 0.7301], ["O", "4i", 0.2963, 0, 0.5586], ["O", "4i", 0.324, 0, 0.897], ["O", "8j", -0.0303, 0.258, 0.2755]], "relaxed_in": "r²SCAN", "starting_structure": "a calculated one from the Alexandria database"}, "ground_state": {"method": "r²SCAN", "program": "dft", "energy_above_hull_meV_per_atom": 69, "band_gap_eV": 0.0, "magnetic_order": "ferromagnetic", "kind_of_order_is_decided_in_this_method": false}, "notes_on_the_results": {"notes": ["The bands touch, cross or nearly do, so any gap is under 0.05 eV.", "The band edges aren't followed once the gap has closed, so how far the bands overlap or have crossed is unknown.", "It is a half-metal in HSE06: the minority spin has a gap of 3.99 eV, with the Fermi level about 2.7 eV above the gap's lower edge.", "In r²SCAN it is a half-metal too.", "The remaining notes are on the crystal's structure and ground state.", "The crystal's relaxation moved far from the starting structure.", "The magnetic order is undecided, since the lowest states are too close to rank with confidence.", "The ground state's Fermi level lies about 0.2 eV below a gap of about 0.5 eV, with 1 hole between them for every 12 atoms.", "The ground state leaves out spin–orbit coupling, which is strong on Ru, and can change or remove the moments, and with them the order and any gap."]}, "run_times": {"this_property": ["HSE06 single point with band energies, 2 runs (12 atoms, 75 k-points, bands at 8 k-points, spin-polarised): 75 to 94 s each on 16 vCPUs (Intel Xeon).", "PBEsol+U single point, 4 runs (12 atoms, 16 k-points, spin-polarised): 4 to 9 s each on 4 vCPUs, summing to 24 s.", "PBEsol+U search for the lowest filling of the orbitals (12 atoms, 16 k-points, spin-polarised, light settings): 46 s on 4 vCPUs (Intel Xeon).", "Together these used 50 vCPU-minutes."]}}